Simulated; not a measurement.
{"formula": "SrCo2Al3", "space_group": "Cmcm", "property": "magnetic moments under pressure", "method": {"name": "r²SCAN, from cells of slightly less and more volume with the shape and atoms relaxed, at 0 K", "program": "dft", "known_error": "In our tests of r²SCAN on three strongly magnetic metals, the net moment's fall with pressure was within 12% of the measured one in two of them, but three times too small in YFe₂, and in 29 crystals whose d ln m/d ln V was 1 or more, another meta-GGA found no magnetic order in half, and typically differed by a factor of two in the rest."}, "notes": ["The remaining notes are on the crystal's structure and ground state.", "r²SCAN puts the magnetic metals Cr, Fe and Co too low in energy beside many of their compounds, so one that has been made can seem unstable, most of all where that element is among its competing phases.", "r²SCAN can give a metal moments that are too large, or that the real one lacks, and can choose the wrong order."], "caution": "Some of these results are doubtful; see the notes after them.", "structure": {"cell": {"a": 10.405, "b": 8.058, "c": 5.003}, "sites": [["Sr", "4c", 0, 0.1543, 0.25], ["Co", "8e", 0.2985, 0, 0], ["Al", "4c", 0, 0.5626, 0.25], ["Al", "8g", 0.2012, 0.7706, 0.25]], "relaxed_in": "r²SCAN", "starting_structure": "a calculated one from the Alexandria database"}, "values": {"log_moment_slope_with_log_volume": 1.54, "hydrostatic_bulk_modulus_GPa": 84.6}, "ground_state": {"method": "r²SCAN", "program": "dft", "energy_above_hull_meV_per_atom": 121, "magnetic_order": "antiferromagnetic"}, "notes_on_the_results": {"notes": ["With 2% less and more volume (steps of 0.02 in ln V), and the shape and atoms relaxed, in the same magnetic order, the pressure changes by +1.76 and −1.62 GPa, which is a bulk modulus of 84.6 GPa. Each 1% of volume changes a by 0.43%, b by 0.32% and c by 0.24%.", "The integral of the spin density's size, which is 0.54 μB per atom, changes by −3.15% when squeezed and by +3.03% when stretched, so d ln m/d ln V is 1.54.", "Its elastic constants didn't settle whether the structure is mechanically stable, and these results are for it with its symmetry kept.", "The remaining notes are on the crystal's structure and ground state.", "Against the structure on which the magnetic orders were first compared, the lowest one's relaxation strains the crystal by up to 2.6% and shifts atoms by up to 0.04 Å."]}, "run_times": {"this_property": ["r²SCAN relaxation in a fixed cell, 8 runs (24 atoms, 216 k-points, spin-polarised): from 20 s (2 steps) to 83 s (3 steps) on 16 vCPUs, summing to 7.5 min."]}}